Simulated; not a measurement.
{"formula": "NaI·2H2O", "space_group": "P-1", "property": "refractive index and optical absorption", "method": {"name": "r²SCAN+rVV10 by independent particles, moved to HSE06's gap, without excitons, local fields, phonons or spin–orbit coupling", "program": "dft", "known_error": "In our tests on 54 crystals with direct gaps over 1.2 eV, it missed the refractive index measured below the gap by 3% on average, while Abbe numbers were about a quarter too high, and absorption near the edge was often only half the measured."}, "notes": ["Local fields would lower the index and the absorption most for light polarised perpendicular to its layers. In our tests on four layered semiconductors, that index less the one within the layers was 0.2 to 0.6 too high, so a large birefringence may be half the real one, and a small one many times too small or of the wrong sign. If p, d or f levels of I form a band edge, spin–orbit coupling mixes them, which can shrink the spread between polarisations.", "The remaining notes are on the crystal's structure and ground state.", "The gap in r²SCAN+rVV10 is typically 20 to 30% too narrow, by our tests.", "With spin–orbit coupling a gap in r²SCAN+rVV10 is usually too narrow, so it needn't be nearer the real one than the gap without."], "caution": "Some of these results are doubtful; see the notes after them.", "structure": {"cell": {"a": 5.857, "b": 7.066, "c": 7.076, "alpha": 109.6, "beta": 98.53, "gamma": 114.44}, "sites": [["Na", "2i", 0.1815, 0.3588, 0.0176], ["O", "2i", 0.2172, 0.7195, 0.2126], ["O", "2i", 0.3802, 0.5133, 0.7894], ["H", "2i", 0.2049, 0.7603, 0.3552], ["H", "2i", 0.2862, 0.3893, 0.6453], ["H", "2i", 0.34, 0.6322, 0.7825], ["H", "2i", 0.3861, 0.8458, 0.2298], ["I", "2i", 0.1318, 0.8768, 0.7223]], "relaxed_in": "r²SCAN+rVV10", "starting_structure": "a measured one from the Crystallography Open Database"}, "values": {"refractive_index_at_long_wavelengths": 1.64, "electronic_permittivity": 2.7, "refractive_index_at_589_nm": 1.67, "refractive_index_at_589_nm_by_polarisation": {"at 6° from b": 1.65, "at 20° from a": 1.68, "nearly perpendicular to the ab plane": 1.69}, "birefringence_at_long_wavelengths": 0.028, "birefringence_at_589_nm": 0.031, "abbe_number": 31, "onset_of_direct_absorption_at_1_per_μm_eV": 5.02, "onset_above_band_gap_eV": 0.08, "onset_of_direct_absorption_at_10_per_μm_eV": 5.77, "direct_absorption_at_589_nm_per_μm": 0, "efficiency_of_an_ideal_solar_cell_0.5_μm_thick_by_direct_absorption_percent": 0.0}, "ground_state": {"method": "r²SCAN+rVV10", "program": "dft", "energy_above_hull_meV_per_atom": 0, "magnetic_order": "none"}, "notes_on_the_results": {"notes": ["Every transition is moved up by 0.64 eV, which makes the least direct gap 4.96 eV, as in HSE06. The band gap in HSE06 is 4.94 eV, and without phonons nothing is absorbed between the two.", "The transition across r²SCAN+rVV10's least direct gap, at Γ, is allowed: its Kane energy 2|p|²/m is 2.25 eV, as a mean over polarisations.", "Some polarisation reaches 1 per μm at 4.97 eV, and at 5.40 eV all of them do, a spread of 0.43 eV. The first polarisation lies at 36° from c and the last at 54° from a, 88° apart.", "Up to 12 eV, the mean ε₂, smoothed, has peaks of 4.5 at 7.6 eV and 4.2 at 8.8 eV.", "Spin–orbit coupling, which is left out, narrows the least direct gap by 0.24 eV, and may move the onsets by as much.", "The onsets share the error of HSE06's gap. In our tests on crystals other than halides to which it gave 4 to 6 eV, HSE06 missed 14 measured band gaps by 0.4 eV on average, nearly always too narrow, and 28 edges of absorption by as much, either way."]}, "run_times": {"this_property": ["HSE06 single point with band energies (16 atoms, 36 k-points, bands at 8 k-points): 22 s on 16 vCPUs (AMD EPYC).", "r²SCAN+rVV10 single point with independent-particle optics, 2 runs (16 atoms, 80 k-points): 12 s (1 k-point for the optics, 29 empty bands) and 70 s (51 empty bands) on 16 vCPUs (AMD EPYC).", "Together these used 28 vCPU-minutes."]}}